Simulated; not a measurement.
{"formula": "Na3Sc2TiS6", "space_group": "C2/m", "property": "relaxed structure and formation energy", "method": {"name": "r²SCAN", "program": "dft", "known_error": "On compounds other than oxides and halides in our tests, it missed measured formation enthalpies by 0.06 eV per atom and volumes by 1.6% on average. Its competing phases and elements may have used any of our builds. Put on one zero, their energies agreed within 0.13 meV per atom in nine of ten, but about one magnetic run in fifty ended in another state."}, "notes": ["A learned potential took the relaxation's first steps, and DFT finished it. No distortion of lower symmetry was looked for, except any that an order of spins or orbitals brings, so the crystal may be unstable against one.", "The hull is built from a list of measured and predicted phases of these elements, in the same method. Most of those were relaxed by a learned potential and then loosely by DFT, which in a few left the potential's cell as it was.", "In our tests the cohesive energies of 22 transition metals missed by 0.4 eV per atom on average, and a compound carries its elements' errors in proportion.", "A label such as Na1 counts that element's sites, in the structure's order.", "The formation energy is relative to bcc Na, hcp Sc (ferromagnetic in r²SCAN, unlike the real metal; the moments lower that metal by about 40 meV per Sc atom), ω-Ti (lower in r²SCAN than its usual form) and orthorhombic S₈.", "Our list of phases has no other structure of this formula, so none was compared.", "Its gap is called direct or indirect in the zone of the magnetic cell, which is twice as large as the crystal's primitive cell and folds its bands.", "r²SCAN can choose the wrong magnetic order, or give one to a crystal that really has none."], "caution": "Some of these results are doubtful; see the notes after them.", "values": {"formation_energy_eV_per_atom": -1.865, "energy_above_hull_meV_per_atom": 13, "cohesive_energy_eV_per_atom": 4.67, "band_gap_eV": 0.47, "gap_is_direct": false, "least_direct_gap_eV": 0.5, "density_g_per_cm3": 2.81, "volume_Å3_per_atom": 19.65, "magnetic_order": "antiferromagnetic", "kind_of_order_is_decided_in_this_method": true, "net_moment_μB_per_formula_unit": 0.0, "dimensions_of_bonding": 3, "is_polar": false, "nearest_neighbours_Å": {"Ti–S": 2.5, "Sc–S": 2.58, "Na–S": 2.82}, "neighbours": {"Na1": "6 S (4 at 2.83 and 2 at 2.90 Å) [NaS₆ octahedron, angles 81 to 99°]", "Na2": "6 S (2 at 2.82, 2 at 2.85 and 2 at 2.86 Å) [NaS₆ octahedron, angles 80 to 99°]", "Sc": "6 S (4 at 2.58 and 2 at 2.61 Å) [ScS₆ octahedron, angles 85 to 93°]", "Ti": "6 S (2 at 2.50 and 4 at 2.55 Å) [TiS₆ octahedron]", "S1": "1 Ti at 2.50 Å, 2 Sc at 2.61 Å and 3 Na (2 at 2.85 and 1 at 2.90 Å)", "S2": "1 Ti at 2.55 Å, 2 Sc at 2.58 Å and 3 Na (1 at 2.82, 1 at 2.83 and 1 at 2.86 Å)"}, "shortest_distances_of_other_pairs_Å": {"Sc–Sc": 3.69, "Sc–Ti": 3.69, "Na–Na": 3.71, "Na–Sc": 3.9, "Na–Ti": 3.92}, "lowest_mixture_of_other_formulas": [{"formula": "NaScS2", "space_group": "R-3m", "share_of_atoms": 0.667, "formation_energy_eV_per_atom": -2.018, "structure_is_from": "the Materials Project"}, {"formula": "NaTiS2", "space_group": "R-3m", "share_of_atoms": 0.333, "formation_energy_eV_per_atom": -1.597, "structure_is_from": "the Materials Project"}], "energy_above_that_mixture_meV_per_atom": 13}, "structure": {"cell": {"a": 6.434, "b": 11.162, "c": 6.898, "beta": 107.88}, "sites": [["Na", "2a", 0, 0, 0], ["Na", "4g", 0, 0.3325, 0], ["Sc", "4h", 0, 0.1691, 0.5], ["Ti", "2d", 0, 0.5, 0.5], ["S", "4i", 0.247, 0, 0.7124], ["S", "8j", 0.237, 0.3363, 0.717]], "relaxed_in": "r²SCAN", "before_relaxation": {"source": "a calculated one from the Alexandria database", "space_group": "C2/m", "cell": {"a": 6.422, "b": 11.124, "c": 6.983, "beta": 107.88}, "sites": [["Na", "2a", 0, 0, 0], ["Na", "4g", 0, 0.3316, 0], ["Sc", "4h", 0, 0.1665, 0.5], ["Ti", "2d", 0, 0.5, 0.5], ["S", "4i", 0.2475, 0, 0.7143], ["S", "8j", 0.2338, 0.3378, 0.7146]]}}, "notes_on_the_results": {"notes": ["Through its 6 S, each Na shares edges with 6 Na, 4 Sc and 2 Ti, and corners with 4 Sc and 2 Ti. Through its 6 S, Sc shares edges with 6 Na, 3 Sc and 3 Ti, and corners with 6 Na. Through its 6 S, Ti shares edges with 6 Na and 6 Sc, and corners with 6 Na.", "Without a U, the gap in r²SCAN of a compound with moments on an open d shell can be several times too narrow."]}, "run_times": {"relaxation_and_ground_state": ["The learned potential PET-MAD, first guess at the structure, which DFT may not use (12 atoms): 11 s on 4 vCPUs (AMD EPYC).", "r²SCAN single point, 2 runs (12 atoms): 9 s (192 k-points, light settings) and 15 s (36 k-points, spin-polarised) on 4 vCPUs (AMD EPYC).", "r²SCAN single point, 11 runs (spin-polarised): from 13 s to 89 s (both of those: 24 atoms, 96 k-points, light settings) on 16 vCPUs, summing to 7.2 min.", "r²SCAN relaxation, 4 runs (spin-polarised): from 14 s (12 atoms, 100 k-points, 5 steps) to 91 s (24 atoms, 48 k-points, 17 steps) on 16 vCPUs, summing to 2.3 min.", "r²SCAN single point with band energies, 3 runs (24 atoms, 90 k-points, spin-polarised): from 59 s (bands at 15 k-points) to 82 s (bands at 82 k-points) on 16 vCPUs (Intel Xeon), summing to 3.6 min.", "Together these used 3.5 vCPU-hours."]}}